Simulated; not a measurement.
{"material": "amorphous Zn₆₆Zr₂₆Sn₈ oxide", "family": "amorphous oxide semiconductors", "design": {"base": "Zn", "second": "Sn", "second_percent": 8, "third": "Zr", "third_percent": 26, "fourth": null, "fourth_percent": 0}, "nominal_atomic_percent": {"O": 57.26, "Sn": 3.42, "Zn": 28.21, "Zr": 11.11}, "method": "One cell of this glass, which learned potentials quenched from the melt and DFT then relaxed. One cell's values scatter about the glass's. Springs kept the hot anions from pairing. So fast a quench leaves more disorder than a real glass has, and the composition may really crystallise or unmix. VASP then calculated the cells in r²SCAN+rVV10 at one k-point, without spin. A cell counts as relaxed if no force is over 0.15 eV/Å. A learned potential proposes how the ions follow a strain or a field, and directions in which it slides are pinned. That can leave one cell's modulus a fifth too high. The moduli are Voigt's averages, an upper bound. Neighbours are counted within 1.32 times the cation's usual distance to its three nearest anions, and their means are over the cations. The mean bond length averages each kind of bond's median. The formation energy is from the elements' crystals and molecules, whose runs had their own cutoff and k-meshes, with no correction. The electrons' responses are plain r²SCAN's. ε∞ is from our DFT code, by perturbation theory on a 3×3×3 mesh, with the cells as VASP had relaxed them. The ions' part of κ is VASP's, with Born charges from a finite field at one k-point. The spectrum is VASP's, of independent electrons on a 3×3×3 mesh, with the empty bands raised by HSE06's shift. Tauc's line is fitted where α is 30,000 to 200,000 per cm, and no gap is given where it ends well below the cells' lowest transitions. The index is at 633 nm, from our DFT code's ε∞, with that spectrum's dispersion.", "check_against_measurements": {"summary": "Against measurements on dense films and bulk glasses of oxides and oxynitrides, this method's mean error, and its root-mean-square error in a change, were: density 1% low and 5% (45 cases); Young's modulus 18% low and 21% (29 cases); index 1% high and 3% (34 cases); dielectric constant κ 3% low and 37% (76 cases); Tauc gap 13% low and 23% (31 cases, and 1 with no value). Over amorphous materials of all sorts, they were 1% high and 2% for 50 bond lengths, and 1% high and 13% for 53 coordination numbers. No formation energy or thermal conductivity was compared. Those cases had ε∞ from VASP's finite field at one k-point, so the index and κ with our DFT code's ε∞ haven't been compared with measurements.", "properties": {"density": {"bar": "met", "least_change_taken_as_resolved": "12%"}, "Young's modulus": {"bar": "missed, with an error in a change of 21% (23% among films), against a bar of 11% and 64% for predicting no change", "least_change_taken_as_resolved": "26%"}, "refractive index": {"bar": "missed, with an error in a change of 4.1% among films, against a bar of 3.5% and 19% for predicting no change", "least_change_taken_as_resolved": "7%"}, "dielectric constant κ": {"bar": "missed, with an error in a change of 37% (45% among films), against a bar of 15% and 90% for predicting no change", "least_change_taken_as_resolved": "57%"}, "mean bond length": {"bar": "missed, with an error in a change of 2.7% among films, against a bar of 2% and 22% for predicting no change", "least_change_taken_as_resolved": "4%"}, "mean coordination number": {"bar": "missed, with an error in a change of 13% (15% among films), against a bar of 10% and 69% for predicting no change", "least_change_taken_as_resolved": "17%"}}}, "atoms_in_the_cell": {"O": 58, "Sn": 4, "Zn": 28, "Zr": 11}, "density_g_per_cm3": 5.634, "youngs_modulus_gpa": 104.669, "mean_coordination": 4.837, "mean_bond_length_angstrom": 2.045, "formation_energy_ev_per_atom": -2.234, "static_dielectric_constant": 14.174, "refractive_index": 2.103, "bulk_modulus_gpa": 86.014, "shear_modulus_gpa": 40.345, "electronic_dielectric_constant": 4.256, "hse06_gap_between_levels_at_gamma_ev": 3.293, "failures": [], "structure_from_the_learned_potential": {"cubic_cell_side_angstrom": 10.779, "positions_angstrom": {"O": [[3.118, 9.773, 7.987], [8.872, 0.598, 9.525], [8.045, 6.607, 7.003], [1.168, 9.391, 2.644], [3.15, 9.383, 5.188], [10.611, 1.111, 1.301], [9.553, 9.739, 3.584], [1.631, 7.133, 5.616], [5.575, 6.071, 8.311], [10.465, 1.599, 4.318], [7.765, 1.118, 2.439], [1.8, 4.031, 6.534], [6.103, 0.098, 8.427], [8.108, 9.828, 6.021], [3.389, 4.739, 1.198], [4.074, 10.214, 2.911], [0.246, 9.667, 5.931], [3.397, 2.024, 9.36], [3.963, 7.235, 3.162], [5.694, 10.589, 4.639], [2.502, 4.511, 9.064], [2.9, 4.288, 4.024], [8.881, 3.905, 2.369], [9.576, 7.287, 4.681], [2.102, 1.488, 6.182], [10.357, 4.478, 4.998], [0.298, 2.771, 9.881], [5.093, 2.2, 4.074], [8.158, 6.311, 2.295], [5.783, 10.605, 0.471], [6.575, 7.273, 4.575], [0.301, 7.807, 10.29], [0.798, 3.506, 2.665], [4.061, 6.224, 6.095], [2.469, 10.424, 0.156], [7.912, 2.18, 5.384], [5.281, 8.444, 6.439], [6.012, 6.775, 0.655], [6.532, 4.705, 5.362], [2.775, 7.691, 0.576], [5.955, 4.459, 2.446], [6.578, 9.185, 2.819], [5.842, 4.041, 10.497], [2.374, 7.264, 8.498], [0.476, 5.134, 0.434], [2.423, 1.622, 3.563], [10.654, 5.671, 8.122], [5.0, 3.592, 7.318], [0.761, 6.633, 2.921], [7.718, 8.549, 9.01], [10.363, 2.564, 7.328], [8.254, 6.081, 10.178], [4.592, 1.897, 1.516], [1.001, 0.685, 8.631], [8.614, 3.372, 10.677], [4.784, 1.154, 6.466], [7.99, 3.697, 7.916], [8.41, 9.279, 0.635]], "Sn": [[9.222, 2.435, 8.981], [6.121, 6.441, 6.413], [1.185, 6.029, 9.564], [7.257, 10.311, 9.936]], "Zn": [[8.776, 5.51, 8.4], [2.925, 9.315, 1.746], [3.49, 4.789, 7.302], [0.793, 0.582, 10.491], [1.683, 5.152, 2.06], [0.847, 0.574, 2.923], [9.751, 5.688, 3.45], [4.014, 0.795, 0.064], [6.278, 10.3, 6.568], [6.203, 4.182, 8.666], [4.22, 6.594, 1.281], [0.872, 7.771, 1.356], [9.128, 10.593, 1.9], [2.467, 8.873, 9.721], [1.421, 10.538, 7.071], [0.505, 5.654, 6.3], [7.279, 7.921, 1.605], [9.124, 3.506, 6.132], [8.099, 8.617, 4.305], [9.56, 0.155, 5.287], [6.94, 5.578, 3.674], [3.922, 3.776, 10.27], [2.933, 6.164, 4.402], [4.236, 0.653, 8.24], [6.494, 7.068, 9.603], [8.728, 2.358, 3.566], [9.191, 7.841, 10.266], [8.451, 8.425, 7.181]], "Zr": [[3.209, 8.073, 6.807], [1.267, 3.005, 4.724], [6.013, 2.737, 5.806], [1.582, 2.592, 8.15], [10.415, 3.291, 1.063], [4.234, 3.48, 2.643], [3.637, 0.596, 4.852], [0.385, 8.403, 4.352], [5.909, 0.46, 2.522], [7.38, 4.792, 0.871], [5.043, 8.654, 4.148]]}}, "structure_relaxed_by_dft": {"cubic_cell_side_angstrom": 10.769, "positions_angstrom": {"O": [[3.102, 9.766, 7.988], [8.855, 0.593, 9.511], [8.041, 6.596, 7.002], [1.174, 9.387, 2.648], [3.14, 9.379, 5.19], [10.613, 1.112, 1.288], [9.544, 9.717, 3.575], [1.631, 7.134, 5.611], [5.57, 6.059, 8.302], [10.467, 1.588, 4.303], [7.763, 1.116, 2.437], [1.785, 4.03, 6.53], [6.097, 0.104, 8.433], [8.102, 9.822, 6.02], [3.375, 4.72, 1.195], [4.068, 10.215, 2.916], [0.226, 9.645, 5.95], [3.374, 2.01, 9.36], [3.948, 7.255, 3.141], [5.683, 10.579, 4.642], [2.492, 4.496, 9.049], [2.886, 4.292, 4.026], [8.874, 3.904, 2.361], [9.572, 7.27, 4.707], [2.103, 1.483, 6.178], [10.341, 4.471, 4.985], [0.303, 2.807, 9.862], [5.097, 2.197, 4.066], [8.151, 6.304, 2.29], [5.773, 10.576, 0.475], [6.571, 7.268, 4.575], [0.308, 7.822, 10.257], [0.799, 3.506, 2.658], [4.059, 6.222, 6.08], [2.471, 10.388, 0.167], [7.913, 2.169, 5.381], [5.276, 8.433, 6.447], [6.007, 6.772, 0.644], [6.538, 4.696, 5.366], [2.755, 7.66, 0.574], [5.939, 4.46, 2.443], [6.573, 9.18, 2.824], [5.838, 4.026, 10.488], [2.407, 7.237, 8.497], [0.466, 5.149, 0.436], [2.434, 1.643, 3.549], [10.639, 5.702, 8.11], [4.984, 3.58, 7.311], [0.749, 6.643, 2.919], [7.721, 8.545, 8.985], [10.353, 2.569, 7.309], [8.255, 6.076, 10.183], [4.594, 1.9, 1.504], [0.961, 0.696, 8.633], [8.605, 3.352, 10.667], [4.789, 1.146, 6.462], [7.984, 3.684, 7.911], [8.408, 9.269, 0.63]], "Sn": [[9.227, 2.423, 8.968], [6.121, 6.435, 6.409], [1.191, 6.027, 9.553], [7.251, 10.293, 9.93]], "Zn": [[8.766, 5.501, 8.404], [2.943, 9.27, 1.76], [3.483, 4.793, 7.287], [0.807, 0.554, 10.486], [1.677, 5.166, 2.06], [0.88, 0.585, 2.898], [9.732, 5.683, 3.444], [4.008, 0.779, 0.07], [6.276, 10.29, 6.573], [6.198, 4.165, 8.654], [4.22, 6.571, 1.265], [0.84, 7.782, 1.348], [9.131, 10.586, 1.894], [2.482, 8.85, 9.713], [1.401, 10.523, 7.086], [0.479, 5.675, 6.282], [7.27, 7.917, 1.605], [9.093, 3.53, 6.136], [8.092, 8.598, 4.3], [9.545, 0.165, 5.288], [6.94, 5.567, 3.67], [3.916, 3.771, 10.258], [2.934, 6.169, 4.39], [4.23, 0.656, 8.235], [6.499, 7.063, 9.583], [8.73, 2.36, 3.563], [9.189, 7.839, 10.241], [8.491, 8.409, 7.157]], "Zr": [[3.204, 8.062, 6.8], [1.251, 3.01, 4.723], [6.011, 2.73, 5.803], [1.583, 2.599, 8.143], [10.412, 3.293, 1.049], [4.217, 3.469, 2.649], [3.624, 0.597, 4.851], [0.379, 8.404, 4.347], [5.904, 0.465, 2.522], [7.372, 4.779, 0.868], [5.042, 8.649, 4.152]]}}, "run_times": ["r²SCAN response to a field in our DFT code, 4 runs (98 to 101 atoms): 26 to 32 s each on one H100."]}